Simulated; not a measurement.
{"formula": "SrLa2O4", "space_group": "Fd-3m", "property": "point defect", "of": {"defect": "Mg on La's site"}, "method": {"name": "r²SCAN supercell at one k-point, searched from several starting structures in PBEsol, corrected for its size, and set against HSE06's band edges", "program": "VASP 6.6.1, with our DFT code for the band edges and the permittivity, and pydefect 0.10.1 for the correction", "known_error": "Twenty-four acceptors' levels were 0.26 eV from measured ones on average, and mostly too deep, and localised holes were up to 0.8 eV too deep; formation energies were 0.5 eV off for Schottky and Frenkel pairs, nearly all in halides, and a like calculation of neutral oxygen vacancies was 0.8 eV off."}, "notes": ["The remaining notes are on the crystal's structure and ground state.", "The gap in r²SCAN is typically 20 to 30% too narrow, by our tests."], "caution": "Some of these results are doubtful; see the notes after them.", "structure": {"origin_choice": 2, "cell": {"a": 10.321}, "sites": [["Sr", "8a", 0.125, 0.125, 0.125], ["La", "16d", 0.5, 0.5, 0.5], ["O", "32e", 0.264, 0.264, 0.264]], "relaxed_in": "r²SCAN", "starting_structure": "a calculated one from the Materials Project"}, "values": {"host_band_gap_eV": 5.14, "stable_charges": [1, 0, -1], "further_charges_may_be_stable": true, "transition_levels": [{"charges": "+1/0", "above_valence_band_eV": null, "below_conduction_band_eV": null}, {"charges": "0/-1", "above_valence_band_eV": 1.15, "below_conduction_band_eV": 4.0, "kind": "hole localised at the defect"}], "formation_energy_with_fermi_level_at_valence_band_top_eV": {"+1": 1.82, "0": 2.5, "-1": 3.65}, "formation_energy_with_fermi_level_in_mid_gap_eV": 1.08, "growth_for_these_energies": {"favours_the_defect": "most", "chemical_potentials_from_elements_at_0_K_eV": {"Mg": -4.85, "La": -7.56}, "in_equilibrium_with": ["the phases into which the crystal would decompose, in its place", "O₂ gas at 1000 K and 1 bar", "solid La₂O₃ from the Materials Project", "solid MgO from the Materials Project"]}, "unpaired_electrons": {"+1": 0, "0": 1, "-1": 0}, "capture_of_a_carrier": {"charge_before": 0, "captures": "electron", "zero_phonon_line_eV": 3.99, "relaxation_energy_eV": 1.08, "mean_phonon_energy_meV": 43, "huang_rhys_factor": 25.3, "classical_barrier_to_nonradiative_capture_eV": 1.95, "emission_peak_if_radiative_eV": 2.91, "emission_width_at_300_K_eV": 0.62}}, "ground_state": {"method": "r²SCAN", "program": "our DFT code", "energy_above_hull_meV_per_atom": 72, "magnetic_order": "none"}, "notes_on_the_results": {"notes": ["Charges from +3 to −1 were calculated, in a supercell of 56 atoms whose images lie 10.3 Å apart. There, at one mean-value k-point, away from Γ, VASP relaxed 19 defect structures with PBEsol, and then, with r²SCAN, the best at each charge that the defect held. A relaxation stops, often at its first step in the second functional, once it is predicted to gain under 4 meV more in the first or 8 meV in the second, and that gain is counted. One that runs out of steps may have up to 50 meV left. The size correction (after Kumagai and Oba) uses a static permittivity of 16.8.", "Aligned by the mean electrostatic potential, HSE06's valence-band top lies 0.67 eV below r²SCAN's, and its conduction-band bottom 0.19 eV above r²SCAN's, whose gap is 4.28 eV with the supercell's settings. Unless it is said below, a deep level stays put while those edges move, so its depth changes by that edge's shift.", "The level (+1/0) isn't settled, since if the localised hole comes out too deep, it comes out too near the valence band. The crossing (+1/−1) doesn't depend on that, and lies 0.92 eV above the valence-band top. At the level (0/−1) the hole is localised on a single O (one with 2 La, 1 Mg and 1 Sr neighbours). Its energy is taken from the orbital that it empties, in the distorted cell with that orbital filled, since r²SCAN would spread it out, and moves with the valence-band top from r²SCAN to HSE06.", "At a charge of −1, it has 4 O at 2.07 to 2.31 Å, where La had 6 O at 2.44 Å (of which 2 O are now 2.72 to 2.97 Å away), and lies 0.4 Å off the site. At a charge of +1, it has 5 O at 2.04 Å, where La had 6 O at 2.44 Å (of which 1 O is now 3.53 Å away), and lies 0.5 Å off the site, and 3 O atoms have moved 0.7 to 0.9 Å off their sites, and two O have formed a bond of 1.54 Å. At a charge of 0 the defect has the localised hole. 61% of its orbital is on one O, with 21% on another O nearby. The first O's bond to Mg, of 2.13 Å, lengthens by 0.04 Å, its 2 bonds to La, of 2.43 Å, lengthen by between 0.18 and 0.21 Å, and its bond to Sr, of 2.49 Å, lengthens by 0.12 Å. The O moves 0.23 Å relative to those neighbours.", "These energies put the crystal 72 meV per atom above its competing phases of other formulas, so it is taken as level with them, which narrows the chemical potentials' range or fixes them.", "At a charge of 0 the defect can capture an electron from the conduction-band bottom, which frees 3.99 eV. The atoms then move, by 3.4 amu^½ Å in mass-weighted distance, and give 1.08 eV to phonons, so the emission peaks at 2.91 eV. Of that relaxation, 0.40 eV is the correction for the cell's size, mostly for the ions' polarisation beyond it. The motion and its forces are only those within the cell. By the forces that set off that motion, the phonons' mean energy is 43 meV, and so the Huang–Rhys factor is 25. That makes the band 0.51 eV wide at half its height in the cold, and 0.62 eV at 300 K. The two states' parabolas cross 2.0 eV up, which is the classical barrier to capture without light. Any error in HSE06's gap passes into these energies. Stiff modes rule the phonons' mean energy, so the Huang–Rhys factor is a lower bound. In our tests in GaN, this method's emission peaks were 0.15 to 0.9 eV too low.", "Much of the conduction-band bottom lies on La, whose 4f levels r²SCAN misplaces, so the defect's levels are less sure than usual.", "These further numbers aren't settled. A state at a charge of +2 isn't counted, since this method can't put a further, loosely held hole on the same footing as the trapped first one. If it is counted, then by r²SCAN's own states, at +3, +2, +1, 0 and −1, without the trapped one, (+2/+1) lies 0.51 eV above the valence-band top.", "By this method a hole also traps itself in the perfect crystal, by 0.55 eV, so no more than the rest of its depth binds it to the defect.", "These numbers aren't settled, and are only for information. Counted from the valence-band top, the runs put the level (+1/0) at 0.69 eV.", "O₂ is taken as no richer than at 1000 K and 1 bar, and all else is at 0 K. With the Fermi level less than 1.49 eV below the conduction-band bottom its energy is below zero, so it would form until it had pushed the Fermi level back. No growth is in equilibrium with so unstable a crystal. Its own atoms' chemical potentials are on average 0.07 eV higher than those that are used, and one element's may be many times that, which would shift the formation energies, but not the levels.", "The charge 0 is stable by only 0.23 eV, which is within this method's error, so it may not be stable at all. This Mg has no valence electron left to give once the defect's charge is −1, so at +1 the further holes are on the host's atoms. Only the nearest neighbours are listed, so longer bonds may be left out. HSE06 often makes so wide a gap too narrow, by a few tenths of an eV or, in the widest, by over 2 eV, so levels may lie further from one edge or both than is given, and one just inside the true gap may be missed. The edges' error also passes into the formation energies of charged states, and of those with a shallow or localised carrier.", "The remaining notes are on the crystal's structure and ground state.", "Another structure of this formula, one from the Materials Project in space group Pnma, lies 30 meV per atom below the crystal."]}, "run_times": {"this_property": ["Our DFT code, r²SCAN single point (14 atoms, 4×4×4 k-mesh): 8 s on 4 vCPUs (AMD EPYC).", "Our DFT code, HSE06 single point with band energies (14 atoms, 3×3×3 k-mesh, bands at 2 k-points): 36 s on 16 vCPUs (AMD EPYC).", "Our DFT code, r²SCAN single point with band energies (14 atoms, 4×4×4 k-mesh, bands at 4 k-points): 10 s on 4 vCPUs (AMD EPYC).", "Our DFT code, r²SCAN DFPT Γ-point phonons, permittivity and Born charges with their ground state (14 atoms, 4×4×4 k-mesh, further k-points of its own for the field's response): 31 s on 16 vCPUs (AMD EPYC).", "pydefect, finite-size charge corrections, 32 runs: 2 to 5 s each on 4 vCPUs (AMD EPYC), summing to 99 s.", "Its runs, timed or not, include those on the perfect crystal, and any on an element, but not those behind its hull of competing phases."]}}